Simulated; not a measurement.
{"formula": "Mg2GaPN4", "space_group": "Pmn2_1", "property": "point defect", "of": {"defect": "Ga vacancy"}, "method": {"name": "HSE06 supercell at one k-point, with the atoms held where r²SCAN left them after a search in PBEsol, and corrected for its size", "program": "VASP 6.6.1, with our DFT code for the band gap and the permittivities, and pydefect 0.10.1 for the correction", "known_error": "This sort of defect wasn't checked systematically, but donors' levels deeper than 0.1 eV were 0.3 eV from measured ones on average, and anion vacancies' 0.5 eV; it binds localised holes less deeply than our study in r²SCAN, by up to 2 eV in the widest gaps."}, "notes": ["Charges from +3 to −3 were calculated, in a supercell of 64 atoms whose images lie 9.8 Å apart. There, at one mean-value k-point, away from Γ, VASP relaxed 36 defect structures with PBEsol, and then, with r²SCAN, the best at each charge that the defect held. A relaxation stops, often at its first step in the second functional, once it is predicted to gain under 4 meV more in the first or 8 meV in the second, and that gain is counted. One that runs out of steps may have up to 50 meV left. The size correction (after Kumagai and Oba) uses a static permittivity of 7.3 to 9.7 by axis.", "Each charge's spin was chosen at a k-point that splits degenerate levels, and in PBEsol unless another came close there, so a higher one may be the true one. Only the nearest neighbours are listed, so longer bonds may be left out.", "The remaining notes are on the crystal's structure and ground state.", "The gap in r²SCAN is typically 20 to 30% too narrow, by our tests."], "caution": "Some of these results are doubtful; see the notes after them.", "structure": {"cell": {"a": 6.144, "b": 5.633, "c": 5.075}, "sites": [["Mg", "4b", 0.2479, 0.171, 0], ["Ga", "2a", 0, 0.3542, 0.4933], ["P", "2a", 0, 0.6644, 0.9904], ["N", "2a", 0, 0.3924, 0.1112], ["N", "2a", 0, 0.6553, 0.667], ["N", "4b", 0.2226, 0.8126, 0.089]], "relaxed_in": "r²SCAN", "starting_structure": "a calculated one from the Alexandria database"}, "values": {"host_band_gap_eV": 4.05, "stable_charges": null, "transition_levels": [{"charges": "+3/+2", "above_valence_band_eV": 0.29, "below_conduction_band_eV": 3.76}, {"charges": "+2/+1", "above_valence_band_eV": null, "below_conduction_band_eV": null}, {"charges": "+1/-1", "above_valence_band_eV": null, "below_conduction_band_eV": null}, {"charges": "-1/-2", "above_valence_band_eV": 1.47, "below_conduction_band_eV": 2.58}, {"charges": "-2/-3", "above_valence_band_eV": 2.2, "below_conduction_band_eV": 1.85}]}, "ground_state": {"method": "r²SCAN", "program": "our DFT code", "energy_above_hull_meV_per_atom": 34, "magnetic_order": "none"}, "notes_on_the_results": {"notes": ["VASP then ran HSE06 on eight of the defect's structures and on the perfect cell, with the atoms held. Those are the states that were stable in r²SCAN or might become so, and the hybrid hasn't tested any other charge. The valence-band top is the perfect cell's highest level, moved by r²SCAN's step from its k-point to the true top, and the gap of 4.0 eV is HSE06's by our DFT code.", "The study in r²SCAN has these doubts. The closed shell at a charge of +1 came out unstable beside a stable open one, from whose structure it wasn't started. So a lower form or spin of it may have been missed, and its energy and levels aren't settled. With the Fermi level at the conduction-band bottom, Mg on Ga's site and a distant vacancy of Mg together cost 1.4 eV less, so there this vacancy may turn into such a pair. By this method a hole also traps itself in the perfect crystal, by perhaps 0.16 eV, so no more than the rest of its depth binds it to the defect. Whether a charge more positive than 0 is stable isn't known, since that turns on an energy that this method can't give. The hybrid ran only on its structures, so a level beside a charge of +1 isn't settled here either.", "As the Fermi level rises through the gap, the defect's charge seems to go from +3 to +2, then +1, then −1, then −2, then −3. (+3/+2) lies 0.29 eV above the valence-band top and 3.76 eV below the conduction-band bottom. (+2/+1) isn't settled, and came out 0.88 eV above the valence-band top and 3.17 eV below the conduction-band bottom. (+1/−1) isn't settled, and came out 0.95 eV above the valence-band top and 3.10 eV below the conduction-band bottom. It takes more than one electron at once (negative U), and there the charge 0 lies 0.59 eV higher. (−1/−2) lies 1.47 eV above the valence-band top and 2.58 eV below the conduction-band bottom. (−2/−3) lies 2.20 eV above the valence-band top and 1.85 eV below the conduction-band bottom.", "Counting from the valence-band top, the study from r²SCAN's energies, in the same gap, has (+3/+2) at 0.26 eV; (+2/−1) unsettled at 0.81 eV; (−1/−2) unsettled at 1.66 eV; (−2/−3) at 2.47 eV. That study's energy at a charge of −2 isn't plain r²SCAN's, whose self-interaction tends to spread a carrier. The trapped hole's energy is taken from its orbital, as calculated in the same structure without that carrier. Not all of that study's levels are settled.", "At a charge of −3, its 4 nearest N (at first 1.91 to 2.01 Å away) move about 0.25 Å outwards. At a charge of −2, with one unpaired electron and 68% of the atoms' spin on one N, its 4 nearest N (at first 1.91 to 2.01 Å away) move about 0.25 Å outwards. At a charge of −1, with two unpaired electrons and 61% of the atoms' spin on three N, its 4 nearest N (at first 1.91 to 2.01 Å away) move by 0.1 to 0.4 Å outwards. At a charge of +1, one N atom nearby moves 2.2 Å, into the empty site, and then has 2 N at 1.36 Å. At a charge of +2, with one unpaired electron and 64% of the atoms' spin on one P and three N, one N atom nearby moves 2.2 Å, into the empty site, and then has 2 N at 1.36 Å.", "At a charge of +3, HSE06 leaves a force of 1.9 eV/Å, net of any in the perfect cell, on an atom, so that state might gain up to some tenths of an eV by relaxing. With self-interaction taken out, the study in r²SCAN traps a hole 2.47 eV from the valence-band top, at a charge of −2. Methods can differ by half an eV or more on such a carrier, even on one structure.", "At a charge of −1 or above, the vacancy's holes can bond the anions around it in many ways. So further starting structures brought those anions together, or moved one towards the empty site. The most promising new structures, if any, were also relaxed in r²SCAN, and count where it finds them clearly lower. A still lower one isn't ruled out. That near the valence-band top, and at so high a charge, (+3/+2) may not lie in the gap at all, given the error of the correction for the cell's size.", "In the study in r²SCAN, the last hole at a charge of +3 is bound hardly more deeply, if at all, than one that traps itself in the perfect crystal, which gains perhaps 0.16 eV with its self-interaction avoided. So it may belong or pass to the host, and that charge may not be stable. HSE06 often makes so wide a gap too narrow, by a few tenths of an eV or, in the widest, by over 2 eV, so levels may lie further from one edge or both than is given, and one just inside the true gap may be missed."]}, "run_times": {"this_property": ["Our DFT code, r²SCAN single point (16 atoms, 54 k-points): 19 s on 4 vCPUs (Intel Xeon Platinum 8375C).", "Our DFT code, HSE06 single point with band energies (16 atoms, 36 k-points, bands at 1 k-point): 40 s on 16 vCPUs (AMD EPYC).", "Our DFT code, r²SCAN single point with band energies (16 atoms, 108 k-points, bands at 4 k-points): 10 s on 4 vCPUs (Intel Xeon 6975P-C).", "Our DFT code, r²SCAN DFPT Γ-point phonons, permittivity and Born charges with their ground state (16 atoms, 54 k-points, further k-points of its own for the field's response): 47 s on 16 vCPUs (AMD EPYC).", "pydefect, finite-size charge corrections, 60 runs: 1 to 5 s each on 4 vCPUs, summing to 2.5 min.", "Its runs, timed or not, include those on the perfect crystal, and the semilocal search for the defect's structures."]}}